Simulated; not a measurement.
{"formula": "RuP", "space_group": "Pnma", "property": "electron–phonon coupling and superconductivity", "method": {"name": "An attempt at harmonic phonons and their coupling to the electrons by linear response in r²SCAN, without spin–orbit coupling", "program": "dft", "known_error": "In our tests, several metals that have been made had an imaginary phonon in PBEsol, and of the 48 that didn't, three had one in r²SCAN."}, "notes": ["The run wasn't on the structure given, but on the one to which it relaxes again in r²SCAN without moments."], "caution": "The crystal's structure or ground state is in some doubt; see the notes after the results.", "values": {"electron_phonon_coupling_lambda": null, "superconducting_temperature_K": null}, "structure": {"cell": {"a": 5.527, "b": 3.187, "c": 6.121}, "sites": [["Ru", "4c", 0.0109, 0.25, 0.2068], ["P", "4c", 0.3101, 0.25, 0.9338]], "relaxed_in": "r²SCAN", "starting_structure": "a calculated one from the Materials Project"}, "ground_state": {"method": "r²SCAN", "program": "dft", "energy_above_hull_meV_per_atom": 0, "magnetic_order": "antiferromagnetic"}, "notes_on_the_results": {"notes": ["No value is given. The ground state has moments, which a run in PBEsol didn't keep, and this calculation is of the crystal without them.", "In r²SCAN it has an imaginary harmonic phonon, of 8.5i meV at q = (0, 0.5, 0.5) in the reciprocal axes of the cell that is given. The crystal may distort, or be held by its atoms' own motion, or the functional may be wrong. Over the two modes of that frequency, Ru has 91% of the atoms' mean square displacement. That displacement is 70% along b, 19% along c and 11% along a. Of the mean square motion between Ru and its nearest neighbours (P), 21% is along the bonds and the rest across them.", "The remaining notes are on the crystal's structure and ground state.", "DFT often gives a metal weak moments that the real one lacks, so this one's may not be real."]}, "run_times": {"this_property": ["r²SCAN single point, 2 runs (8 atoms): 3 s (90 k-points) and 14 s (792 k-points) on 4 vCPUs.", "r²SCAN relaxation (8 atoms, 360 k-points, 8 steps): 23 s on 4 vCPUs (Intel Xeon 6975P-C).", "r²SCAN DFPT electron–phonon coupling with its ground state, Boltzmann resistivity and Eliashberg equations, stopped early after an imaginary phonon (8 atoms, 324 k-points, 12-point q-mesh): 2.0 min on 60 vCPUs (Intel Xeon).", "Together these used 2.0 vCPU-hours."]}}